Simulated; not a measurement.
{"formula": "TaRuCu2", "space_group": "I4/mmm", "property": "optical response and colour of a metal", "method": {"name": "r²SCAN", "program": "dft", "known_error": "In our tests on 21 metals, its reflectance near 633 nm missed the measured one by 4 percentage points in the median, but by 19 to 28 in copper, TiN and AuAl₂, and in an earlier test by 38 in VN."}, "notes": ["The spectrum is that of independent particles, without local fields or spin–orbit coupling. The free electrons' damping isn't calculated, but taken as 0.1 eV. The transitions between bands are smeared by 0.1 eV, and their lifetimes, which would smooth peaks and dips, are left out.", "A reflectance is a flat surface's at normal incidence, and the colour is that of its mirror reflection in daylight. They and ε are means over polarisations. The film is free-standing and has that mean ε, and the sunlight is AM1.5G. The sphere is far smaller than the wavelength, and a value for a range is a mean over photon energy.", "r²SCAN puts the filled d bands of Cu too high, so any transitions from them begin too low, in a true metal by some tenths of an eV.", "The lowest plasmon is taken as the first energy at which ε₁ rises through zero with an ε₂ under 2, or under 5 if that zero is sharp. The strongest peak of energy loss can lie far higher. Over 8 eV ε₁ often grazes zero, so the plasmon can be many eV wide, and another zero could have counted. Its energy hasn't been tested against measurement."], "structure": {"cell": {"a": 3.636, "c": 8.185}, "sites": [["Ta", "2a", 0, 0, 0], ["Ru", "2b", 0, 0, 0.5], ["Cu", "4d", 0, 0.5, 0.25]], "relaxed_in": "r²SCAN", "starting_structure": "a calculated one from the Alexandria database"}, "values": {"unscreened_plasma_energy_of_free_electrons_eV": 4.73, "least_unscreened_plasma_energy_over_polarisations_eV": 3.72, "polarisation_of_plasmon_and_onset": "across c", "lowest_plasmon_eV": 16.18, "interband_onset_eV": null, "reflectance_percent": {"450 nm": 60, "550 nm": 57, "633 nm": 54, "650 nm": 54}, "permittivity_at_633_nm": {"ε1": 15, "ε2": 29}, "interband_ε2": {"0.5 eV": 21, "0.75 eV": 18, "1 eV": 26, "1.25 eV": 32, "1.5 eV": 29, "2 eV": 29, "3 eV": 31, "5 eV": 11}, "colour_CIELAB": {"L*": 80, "a*": -2, "b*": -3, "C*": 3}, "sunlight_absorbed_by_an_opaque_piece_percent": 42, "daylight_through_a_10_nm_film_percent": 12, "width_of_hyperbolic_range_eV": 0.0, "absorption_of_a_small_sphere_in_water_um2_per_um3": {"400 to 700 nm": 7.2, "700 to 1350 nm": 3.4}, "mean_interband_ε2_from_800_to_2500_nm": 25}, "ground_state": {"method": "r²SCAN", "program": "dft", "energy_above_hull_meV_per_atom": 100, "magnetic_order": "none"}, "notes_on_the_results": {"notes": ["The free electrons' plasma energy is 4.73 eV (5.2 across c and 3.7 along c). The plasmon is given for light polarised across c, where the crystal conducts best. That polarisation's ε₁ first rises through zero at 0.78 eV, but with an ε₂ of 30 that is too damped to count as a plasmon. The lowest zero that is sharp, or has little loss, is the plasmon at 16.18 eV.", "Up to 8 eV, the mean ε₂ of the transitions between bands has local peaks of 33 at 1.2 eV and 38 at 2.4 eV. For light polarised across c, the ε₂ of the transitions between bands is already over 1 at 0.3 eV, the lowest energy that is looked at, so no onset is given. A clear window, in which it stays under 1 just above the plasmon, is looked for only where the plasmon lies under 5 eV.", "At 633 nm, depending on the polarisation, it reflects 57% across c and 50% along c, a contrast of 6 points by the unrounded values.", "The absorption of a small sphere of it in water has no strong, clear peak between 0.5 and 5 eV, but rises to 49 μm² per μm³ by 5 eV. The sphere's plasmon needs ε₁ near −3.5 and a small ε₂.", "From 2.49 eV to 3.09 eV, ε₁ is negative for one polarisation and positive for another, and that is the widest of several such stretches. But to count as hyperbolic it has to be larger in size than ε₂ in both, and no such range is 0.05 eV wide. Within that stretch it comes nearest at 2.93 eV, where ε is −6.3 + 34i across c and 5.1 + 27i along c."]}, "run_times": {"this_property": ["r²SCAN single point with independent-particle optics (4 atoms, 1,152 k-points, 288-point k-mesh for the optics, 63 bands, k·p interpolation between the k-points): 54 s on 4 vCPUs (Intel Xeon)."]}}